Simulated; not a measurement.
{"formula": "Cs2WCl2F4", "space_group": "C2/m", "property": "effective masses", "method": {"name": "r²SCAN+U+rVV10 without spin–orbit coupling or phonons, as the bare bands' conductivity masses, averaged over each edge's carriers at 300 K", "program": "The DFT code and BoltzTraP2 26.3.1"}, "notes": ["A carrier's mass is the harmonic mean over directions.", "The distance to the next band is the least at one k-point, among the states within 0.1 eV of the edge.", "Spin–orbit coupling on its heavy atoms can change the masses markedly.", "The moments are held in their order, which a real crystal may have lost at 300 K. Another order, even of nearly the same energy, can halve or double a heavy mass.", "Values are capped at 50 mₑ. A heavier mass is only rough, and the interpolation's noise can make it far too light.", "These masses can depend strongly on the U, and with the same U two codes differed by a quarter in one of our tests. Real carriers in such a crystal may hop as small polarons, which are left out.", "The remaining notes are on the crystal's structure and ground state.", "The magnetic orders were compared without spin–orbit coupling, which is strong on W, and can change which is lowest.", "r²SCAN+U+rVV10 can choose the wrong magnetic order, or give one to a crystal that really has none."], "caution": "Some of these results are doubtful; see the notes after them.", "values": {"electron_mass_mₑ": 25, "electron_masses_by_direction_mₑ": {"along b": 8.5, "at 8° from c": "over 50", "at 8° from the normal to the bc plane": "over 50"}, "electron_density_of_states_mass_mₑ": 16, "effective_density_of_conduction_states_at_300_K_per_cm3": 1.5e+21, "distance_to_the_next_conduction_band_of_its_spin_eV": 0.95, "hole_mass_mₑ": 18, "hole_masses_by_direction_mₑ": {"along b": 6.4, "along c": "over 50", "normal to the bc plane": "over 50"}, "hole_density_of_states_mass_mₑ": 13, "effective_density_of_valence_states_at_300_K_per_cm3": 1.1e+21, "distance_to_the_next_valence_band_of_its_spin_eV": 0.0}, "structure": {"cell": {"a": 11.971, "b": 6.62, "c": 5.246, "beta": 93.43}, "sites": [["Cs", "4i", 0.3573, 0, 0.3115], ["W", "2a", 0, 0, 0], ["Cl", "4i", 0.1758, 0, 0.788], ["F", "8j", 0.061, 0.2139, 0.2245]], "relaxed_in": "r²SCAN+U+rVV10 (U = 3 eV on W)", "starting_structure": "a calculated one from the Alexandria database"}, "ground_state": {"method": "r²SCAN+U+rVV10", "program": "dft", "energy_above_hull_meV_per_atom": 4, "magnetic_order": "antiferromagnetic"}, "notes_on_the_results": {"notes": ["Electrons: 8.49 mₑ along b, 1400 at 8° from c and 5700 at 8° from the normal to the bc plane, with a harmonic mean of 25.3. Their density-of-states mass, with all bands and valleys, is 15.5 mₑ. At the edge's own wavevector, the next band of its spin lies 0.95 eV higher. Among the states within 0.1 eV of the edge, that vertical distance is no smaller.", "Holes: 6.40 mₑ along b, 97 along c and 770 normal to the bc plane, with a harmonic mean of 17.9. Their density-of-states mass, with all bands and valleys, is 12.6 mₑ. At the edge's own wavevector, the next band of its spin lies 0.12 eV lower. Among the states within 0.1 eV of the edge, that vertical distance falls to zero.", "The magnetic cell is twice as large as the crystal's primitive cell. That folds the bands, so the next band can be the same one, brought from another wavevector.", "The remaining notes are on the crystal's structure and ground state.", "The gap in r²SCAN+U+rVV10 may be too narrow, but a U on Mo or W can also open a gap in a crystal that is really a metal."], "on_the_method": {"known_error": "We have no test on magnets or on bands as narrow as its electrons' and holes', whose masses depend strongly on the functional and the U, and whose real carriers often hop as small polarons."}}, "run_times": {"this_property": ["r²SCAN+U+rVV10 single point with band energies, 4 runs (18 atoms, 96 k-points, spin-polarised): from 26 s (bands at 45 k-points) to 62 s (bands at 320 k-points) on 16 vCPUs, summing to 2.8 min.", "BoltzTraP2, band interpolation and Boltzmann transport (18 atoms, 6 bands, 160 irreducible k-points): 3 s on 4 vCPUs (AMD EPYC).", "Together these used 45 vCPU-minutes."]}}